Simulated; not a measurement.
{"formula": "Mn2Pd8Zn", "space_group": "C2/m", "property": "electric field gradients and quadrupole couplings", "method": {"name": "r²SCAN", "program": "our DFT code", "known_error": "In our tests on 74 crystals, none a known magnet or with a U, 83 quadrupole couplings lay typically 10% from the measured ones, but small ones can be far off, and in four salts with nearly degenerate d orbitals Fe's Mössbauer splittings were mostly 1.6 to 3 times too large."}, "notes": ["The gradients are for atoms at rest. Vzz is the tensor's principal value of largest size. A coupling is the size of eQVzz/h, for the isotope's tabulated quadrupole moment Q (Stone, IAEA, INDC(NDS)-0833, 2021). A site's number counts its element's sites in the structure's order.", "The gradients are those of the magnetic state, whose order, uneven filling of the orbitals or slight distortion can give a site a gradient or an asymmetry that the structure's symmetry forbids. Where it makes a site's atoms differ, the largest is given. An NQR line leaves out the hyperfine field of that order, which would split it.", "The remaining notes are on the crystal's structure and ground state.", "r²SCAN can give a metal moments that are too large, or that the real one lacks, and can choose the wrong order."], "caution": "Some of these results are doubtful; see the notes after them.", "structure": {"cell": {"a": 13.848, "b": 3.977, "c": 6.117, "beta": 105.58}, "sites": [["Mn", "4i", 0.2757, 0, 0.3537], ["Pd", "4i", 0.0951, 0, 0.4556], ["Pd", "4i", 0.1784, 0, 0.9139], ["Pd", "4i", 0.3581, 0, 0.8081], ["Pd", "4i", 0.4569, 0, 0.2686], ["Zn", "2a", 0, 0, 0]], "relaxed_in": "r²SCAN", "starting_structure": "a calculated one from the Alexandria database"}, "values": {"sites": {"Mn": {"Vzz_1e21_V_per_m2": -1.21, "asymmetry": 0.25, "Vzz_axis": "at 35° to its shortest bond (to Pd)", "isotope": "55Mn", "quadrupole_coupling_size_MHz": 9.67, "highest_NQR_line_MHz": 2.87}, "Pd1": {"Vzz_1e21_V_per_m2": 2.92, "asymmetry": 0.34, "isotope": "105Pd", "quadrupole_coupling_size_MHz": 46.6, "highest_NQR_line_MHz": 13.7}, "Pd2": {"Vzz_1e21_V_per_m2": 2.03, "asymmetry": 0.23, "isotope": "105Pd", "quadrupole_coupling_size_MHz": 32.4, "highest_NQR_line_MHz": 9.62}, "Pd3": {"Vzz_1e21_V_per_m2": -3.63, "asymmetry": 0.83, "isotope": "105Pd", "quadrupole_coupling_size_MHz": 57.9, "highest_NQR_line_MHz": 15.7}, "Pd4": {"Vzz_1e21_V_per_m2": 1.87, "asymmetry": 0.35, "isotope": "105Pd", "quadrupole_coupling_size_MHz": 29.8, "highest_NQR_line_MHz": 8.72}, "Zn": {"Vzz_1e21_V_per_m2": -0.99, "asymmetry": 0.59, "isotope": "67Zn", "quadrupole_coupling_size_MHz": 2.93, "highest_NQR_line_MHz": 0.83}}}, "ground_state": {"method": "r²SCAN", "program": "our DFT code", "energy_above_hull_meV_per_atom": 24, "magnetic_order": "antiferromagnetic"}, "notes_on_the_results": {"notes": ["By Löwdin's projections, Mn's d orbitals hold 5.42 electrons, and dxy + dx²−y² − (dxz + dyz)/2 − dz² is −0.02, with z along the axis of Vzz. These counts move charge from anions to cations, so they compare only between sites with like neighbours, and to about 0.03 electron. A positive imbalance makes Vzz more positive, but uneven p orbitals, which aren't counted, often outweigh it.", "The gradient at Pd1, Pd2, Pd3 and Pd4 is what is left of large parts that cancel. In our repeats of gradients over 0.3 × 10²¹ V/m² that passed our other checks, our DFT code's and VASP's sizes differed by over a quarter at 3 of 36 sites of Pd and 12 of 55 of Pt.", "At Pd1, Pd2, Pd3, Pd4 and Zn, a coarser mesh of k-points may change the gradient by up to a quarter, or by 0.04 × 10²¹ V/m² where it is small.", "Where the asymmetry is near 1, Vzz's sign and axis say little."]}, "run_times": {"this_property": ["Our DFT code, r²SCAN single point with electric field gradients, 2 runs (11 atoms, spin-polarised): 82 s (600 k-points) and 2.8 min (1,280 k-points) on 16 vCPUs (AMD EPYC).", "Our DFT code, r²SCAN single point (11 atoms, 600 k-points, spin-polarised): 2.1 min on 16 vCPUs (AMD EPYC).", "Together these used 1.7 vCPU-hours."]}}